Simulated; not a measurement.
{"formula": "Pb2O3", "space_group": "R-3", "property": "Seebeck coefficient against doping and temperature", "of": {"carriers": "electrons"}, "method": {"name": "Boltzmann equation at a constant relaxation time, on r²SCAN's bands with spin–orbit coupling", "program": "The DFT code and BoltzTraP2 26.3.1", "known_error": "In our only tests with gaps over 1 eV in r²SCAN, on three oxides and TiCoSb, whose gaps reach 2.2 eV, it fell short of all 14 measured coefficients, typically by a third."}, "notes": ["BoltzTraP2 interpolated the bands from 279 k-points that symmetry leaves distinct, and misses further points near the edges by about 1 meV.", "Each mass is that of one parabolic band with as many electrons and the same conductivity or Seebeck coefficient.", "The values without an axis are for grains of all orientations side by side.", "While one sign of carrier conducts, the coefficient depends on how the relaxation time changes with energy, and not on its length. The second set of values has scattering in proportion to the density of states, which in doped crystals missed measurements by more, nearly always falling short, and sometimes had the wrong sign.", "The highest power factor is sought among the dopings of 10¹⁷ to 10²¹ per cm³ that give the coefficient the carriers' own sign, and leave the Fermi level within 0.5 eV of the gap.", "Doping only moves the Fermi level in the static crystal's bands, which is crude at 10²¹ per cm³. Phonon drag and polarons are left out, and whether the crystal can be so doped or so heated isn't calculated.", "The remaining notes are on the crystal's structure and ground state.", "The gap in r²SCAN is typically 20 to 30% too narrow, by our tests."], "caution": "The crystal's structure or ground state is in some doubt; see the notes after the results.", "structure": {"cell": {"a": 5.693, "c": 19.052}, "sites": [["Pb", "6c", 0, 0, 0.1173], ["Pb", "6c", 0, 0, 0.3356], ["O", "18f", 0.0042, 0.3578, 0.938]], "relaxed_in": "r²SCAN", "starting_structure": "a calculated one from the Open Quantum Materials Database"}, "values": {"net_doping_per_cm3": [1e+18, 1e+19, 1e+20, 1e+21], "seebeck_coefficient_microvolt_per_K": {"300 K": [-539, -342, -158, -40], "600 K": [-626, -428, -235, -81], "900 K": [-680, -482, -287, -118]}, "seebeck_coefficient_with_scattering_by_density_of_states_microvolt_per_K": {"300 K": [-494, -298, -123, -18], "600 K": [-580, -383, -192, -34], "900 K": [-626, -428, -233, -56]}, "seebeck_coefficient_by_axis_microvolt_per_K": {"a": {"300 K": [-546, -349, -164, -44], "600 K": [-636, -438, -244, -91], "900 K": [-693, -494, -299, -132]}, "c": {"300 K": [-536, -339, -154, -37], "600 K": [-620, -423, -229, -75], "900 K": [-671, -473, -278, -107]}}, "conductivity_over_relaxation_time_1e18_per_ohm_m_s": {"300 K": [0.024, 0.24, 2.4, 22], "600 K": [0.023, 0.23, 2.3, 21], "900 K": [0.022, 0.22, 2.2, 19]}, "conductivity_over_relaxation_time_by_axis_1e18_per_ohm_m_s": {"a": {"300 K": [0.013, 0.13, 1.3, 14], "600 K": [0.013, 0.13, 1.3, 13], "900 K": [0.013, 0.13, 1.3, 13]}, "c": {"300 K": [0.046, 0.46, 4.5, 38], "600 K": [0.044, 0.43, 4.3, 36], "900 K": [0.04, 0.4, 3.9, 32]}}, "fermi_level_above_the_conduction_band_bottom_eV": {"300 K": [-0.1, -0.04, 0.04, 0.25], "600 K": [-0.25, -0.13, 0.0, 0.23], "900 K": [-0.42, -0.24, -0.06, 0.2]}, "conductivity_mass_in_electron_masses": {"300 K": [1.2, 1.2, 1.2, 1.3], "600 K": [1.2, 1.2, 1.2, 1.4], "900 K": [1.3, 1.3, 1.3, 1.5]}, "seebeck_mass_in_electron_masses": {"300 K": [1.4, 1.4, 1.4, 1.3], "600 K": [1.4, 1.4, 1.4, 1.4], "900 K": [1.4, 1.4, 1.4, 1.5]}, "highest_power_factor_over_relaxation_time_1e10_W_per_m_K2_s": {"300 K": 6.0, "600 K": 16, "900 K": 27}, "doping_at_that_power_factor_per_cm3": {"300 K": 1e+20, "600 K": 4e+20, "900 K": 7e+20}, "seebeck_coefficient_at_that_power_factor_microvolt_per_K": {"300 K": -139, "600 K": -140, "900 K": -144}, "gap_of_these_bands_eV": 1.98}, "ground_state": {"method": "r²SCAN", "program": "dft", "energy_above_hull_meV_per_atom": 30, "magnetic_order": "none"}, "notes_on_the_results": {"notes": ["The bands have a gap of 1.98 eV, against a gap of 2.04 eV without spin–orbit coupling.", "Within 0.3 eV of their bottom, the conduction bands have minima at the zone-boundary point k = (0, 0, 1.5) (one valley). Here k is in the reciprocal axes of the conventional cell. Valleys with a barrier of under 15 meV between them count as one.", "The remaining notes are on the crystal's structure and ground state.", "Another structure of this formula, one from the Materials Project in space group P2_1/c, lies 21 meV per atom below the crystal."]}, "run_times": {"this_property": ["r²SCAN+SOC single point with band energies, 3 runs (10 atoms, 4×4×4 k-mesh): from 11 s (bands at 49 k-points) to 41 s (bands at 227 k-points) on 16 vCPUs (AMD EPYC), summing to 65 s.", "BoltzTraP2, band interpolation and Boltzmann transport (10 atoms, 7 bands, 279 irreducible k-points): 6 s on 4 vCPUs (AMD EPYC).", "BoltzTraP2, band interpolation and search for valleys (10 atoms, 7 bands, 279 irreducible k-points): 2 s on 4 vCPUs (AMD EPYC).", "Together these used 18 vCPU-minutes."]}}